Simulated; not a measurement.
{"material": "amorphous SiO₂/largely crystalline HfO₂ with an oxide layer of 75% Tl and 25% Lu", "family": "dipole layers between amorphous silica and largely crystalline hafnia", "design": {"dopant": "Tl", "codopant": "Lu", "share": 25}, "added_cations_1e14_per_cm2": {"Lu": 1.81, "Tl": 5.44}, "method": "Learned potentials made this structure. NEP89 quenched the two films, and PET-MAD relaxed them, and then, with every mass set to 25 u, melted the middle of the stack at 5000 K, held it at 3200 K for 4.5 ps, cooled it to 1400 K in 9 ps and then to 100 K, and relaxed it. r²SCAN at 500 eV (PAW, Γ point, dipole correction) then relaxed it for up to 12 steps, towards 0.12 eV/Å. Atoms tagged 0 stayed where the potentials put them, and those tagged 2 moved as one body. The undoped stacks' and crystalline oxides' values were calculated beforehand in the DFT code, with the same PAW files. A threshold shift is the vacuum step of a blank, which is the same stack with a layer of HfO₂, less this stack's.", "check_against_measurements": "This method missed its check: for six elements, differences between mean shifts were 0.32 V off, where 0.25 was allowed and predicting no change gives 0.44. That supports a large change's direction, and not its size. The other quantities are unchecked. No measured shift was compared for Lu. No measured shift was compared for Tl.", "limits": "There is no silicon channel, gate metal or fixed charge, and the layer was put at the interface by hand. The potentials have no explicit long-range electrostatics. PET-MAD's energies favour large dipoles more than r²SCAN's do, so it probably exaggerates differences between layers. The slab's free faces can set its gap. The melt's height is fixed by an assumed volume for each oxide, which the added thickness mostly repeats.", "note": "This is one small glass. Its step scatters from glass to glass by 0.6 to 1.2 V, depending on the layer, so only the mean of many is a prediction. A state's shares are as the DFT code divides it among the atoms, and another division would give other shares.", "zero_of_the_shifts": "The blank only adds HfO₂ to HfO₂, which should shift nothing, yet its vacuum step lies 0.26 ± 0.05 V from that of the stack with no layer, for an unknown cause. So the zero of these shifts is unsure by about that much, and those from the blank were mostly more negative than the measured ones.", "threshold_shift_of_all_cells_V": {"mean": -0.872, "standard_error": 0.071, "cells": 125, "mean_from_the_stack_with_no_layer": -0.607}, "r2SCAN": {"vacuum_step_hafnia_less_silica_eV": -0.055, "slab_gap_eV": 2.988, "highest_filled_state_shares": {"O": 0.71, "Si": 0.0, "Hf": 0.06, "Tl": 0.23, "Lu": 0.0}, "lowest_empty_state_shares": {"O": 0.33, "Si": 0.02, "Hf": 0.04, "Tl": 0.61, "Lu": 0.0}, "threshold_shift_V": -1.36, "largest_force_left_eV_per_angstrom": 0.064, "dopants": {"Lu": {"effective_coordination_number": 5.49, "oxygen_bond_angstrom": 2.212, "share_of_its_oxygens_on_Si": 0.56, "share_of_its_oxygens_on_Hf": 0.44}, "Tl": {"effective_coordination_number": 3.94, "oxygen_bond_angstrom": 2.704, "share_of_its_oxygens_on_Si": 0.42, "share_of_its_oxygens_on_Hf": 0.71}}, "Si_O_Si_bridges": 43, "oxygens_on_one_Si": 10, "O_O_bonds": 0}, "structure_from_the_learned_potentials": {"cell_angstrom": [10.5, 10.5, 29.0], "elements": "O O O O O Si Si O Si Si Si O Si Si O O O Si O Si Si O O Si Si Si O O O O O Si O O O O O O O O Si O O O Si O O O O O O O O Si O O O Si Si O Si Si Si O Si O Si O O O O O Hf O O O Hf O Hf O O O O O O O Hf O O O Hf Hf O O O O Hf O O O O O O Hf Hf O Hf O Hf O O Hf O O Hf Hf O O Hf O Hf O Hf O Hf O Hf O O Hf O Hf O O Hf O O O O O O O Hf Hf O Tl Tl O O O Tl O O Lu Tl Lu Tl Tl", "tags": "10101100000011110010110100110001001100111010000101011100101101001011011021122222121211221221222121211111111222211122211221121112221212122121121111111111111111", "positions_angstrom": [[9.836, 7.364, 10.964], [6.463, 9.793, 5.414], [8.137, 9.084, 12.466], [7.145, 3.904, 5.795], [5.012, 5.278, 12.089], [9.3, 0.79, 9.15], [5.062, 9.721, 6.252], [4.737, 3.018, 6.338], [2.286, 0.317, 6.331], [1.471, 7.931, 7.6], [6.609, 5.971, 8.687], [3.157, 4.156, 8.068], [3.331, 5.257, 12.089], [9.333, 5.946, 11.679], [1.169, 8.125, 9.201], [2.947, 3.822, 12.849], [5.326, 6.929, 8.312], [5.747, 4.28, 6.529], [6.916, 8.828, 18.972], [3.699, 2.698, 7.528], [0.202, 8.643, 10.397], [4.417, 2.202, 11.405], [3.79, 0.089, 5.695], [3.468, 2.283, 12.772], [8.681, 3.822, 6.363], [6.807, 9.943, 8.681], [9.807, 9.944, 9.922], [3.306, 9.473, 12.959], [4.597, 8.189, 6.142], [6.177, 4.528, 8.08], [0.676, 4.201, 8.707], [3.631, 1.668, 10.067], [8.748, 3.639, 7.982], [8.982, 10.395, 5.475], [10.276, 5.613, 12.943], [6.72, 5.937, 10.238], [1.889, 9.407, 7.043], [8.011, 6.479, 7.966], [9.702, 2.2, 9.909], [7.66, 0.802, 9.088], [2.176, 4.107, 9.37], [4.516, 2.015, 8.746], [4.255, 1.813, 14.063], [9.978, 0.842, 7.691], [9.97, 1.032, 6.075], [5.452, 10.163, 7.791], [8.366, 7.775, 5.652], [2.282, 2.582, 9.964], [2.732, 6.909, 7.348], [1.185, 9.275, 11.569], [0.962, 0.732, 5.467], [2.2, 1.251, 12.452], [3.208, 0.118, 10.368], [2.498, 10.231, 11.813], [9.45, 2.54, 5.716], [2.49, 1.681, 7.205], [5.9, 7.731, 12.099], [7.912, 9.303, 5.993], [6.665, 9.147, 11.77], [6.622, 9.217, 10.114], [9.066, 6.73, 6.706], [6.313, 6.21, 11.765], [4.341, 6.862, 7.003], [4.889, 5.607, 6.098], [3.365, 9.137, 17.176], [9.337, 5.275, 6.025], [9.718, 3.738, 9.288], [5.901, 10.374, 12.476], [0.046, 7.358, 7.037], [2.688, 5.107, 10.551], [9.35, 4.748, 10.517], [7.828, 9.237, 7.626], [9.544, 9.377, 22.046], [2.749, 6.477, 12.892], [3.154, 0.143, 17.814], [0.157, 0.627, 21.767], [6.876, 7.627, 23.137], [5.724, 2.377, 23.576], [4.285, 2.375, 22.057], [2.916, 9.368, 23.519], [9.283, 9.374, 19.976], [0.472, 5.877, 23.582], [8.612, 7.129, 14.995], [5.725, 5.88, 23.576], [6.874, 1.066, 18.623], [9.423, 2.5, 19.968], [6.876, 4.128, 23.142], [2.915, 5.872, 23.53], [0.603, 0.382, 18.871], [0.158, 4.125, 21.77], [9.542, 2.377, 22.049], [0.809, 6.767, 17.514], [2.879, 0.625, 21.571], [5.405, 4.125, 21.76], [2.916, 2.368, 23.535], [10.085, 5.082, 17.042], [9.543, 5.877, 22.045], [5.315, 0.675, 16.489], [0.473, 2.374, 23.586], [9.652, 2.476, 17.523], [3.248, 9.172, 15.54], [2.258, 8.126, 17.754], [6.839, 6.414, 18.986], [5.426, 2.178, 17.792], [9.813, 5.625, 14.958], [4.212, 9.328, 19.993], [8.636, 9.202, 14.39], [5.406, 7.623, 21.751], [4.287, 5.873, 22.056], [2.882, 7.613, 21.571], [8.163, 2.381, 23.514], [8.518, 7.527, 19.397], [0.127, 9.107, 14.438], [4.268, 5.892, 19.876], [1.624, 7.622, 23.156], [1.623, 4.122, 23.162], [8.132, 4.127, 21.557], [9.508, 5.683, 19.817], [6.696, 9.892, 17.277], [8.132, 0.631, 21.557], [6.873, 0.628, 23.14], [1.59, 5.281, 18.697], [2.371, 0.888, 19.498], [8.164, 9.378, 23.507], [3.194, 4.205, 19.353], [1.619, 2.805, 19.192], [9.096, 0.681, 19.077], [2.88, 4.115, 21.578], [0.474, 9.375, 23.583], [4.289, 9.373, 22.048], [6.731, 3.036, 16.551], [1.625, 0.623, 23.158], [1.11, 6.552, 15.509], [0.16, 7.628, 21.762], [10.371, 3.956, 18.807], [5.725, 9.377, 23.57], [8.164, 5.881, 23.509], [4.125, 2.308, 19.765], [8.134, 7.625, 21.555], [4.856, 8.486, 17.484], [9.061, 3.732, 14.841], [5.403, 0.627, 21.755], [8.445, 2.229, 15.974], [5.192, 7.733, 19.394], [9.677, 7.747, 17.819], [2.491, 3.7, 15.744], [6.458, 5.877, 16.278], [6.739, 9.261, 15.32], [4.089, 3.787, 17.596], [7.811, 5.914, 12.373], [10.162, 2.347, 12.856], [8.612, 0.819, 14.524], [8.614, 0.053, 17.104], [4.878, 10.266, 14.43], [6.937, 4.109, 19.55], [1.945, 8.06, 14.06], [0.781, 0.43, 16.145], [6.909, 2.068, 12.102]]}, "structure_after_r2SCAN": {"cell_angstrom": [10.5, 10.5, 29.0], "elements": "O O O O O Si Si O Si Si Si O Si Si O O O Si O Si Si O O Si Si Si O O O O O Si O O O O O O O O Si O O O Si O O O O O O O O Si O O O Si Si O Si Si Si O Si O Si O O O O O Hf O O O Hf O Hf O O O O O O O Hf O O O Hf Hf O O O O Hf O O O O O O Hf Hf O Hf O Hf O O Hf O O Hf Hf O O Hf O Hf O Hf O Hf O Hf O O Hf O Hf O O Hf O O O O O O O Hf Hf O Tl Tl O O O Tl O O Lu Tl Lu Tl Tl", "tags": "10101100000011110010110100110001001100111010000101011100101101001011011021122222121211221221222121211111111222211122211221121112221212122121121111111111111111", "positions_angstrom": [[9.771, 7.355, 10.873], [6.463, 9.793, 5.414], [8.142, 9.052, 12.408], [7.145, 3.904, 5.795], [5.029, 5.224, 12.062], [9.284, 0.791, 9.143], [5.062, 9.721, 6.252], [4.737, 3.018, 6.338], [2.286, 0.317, 6.331], [1.471, 7.931, 7.6], [6.609, 5.971, 8.687], [3.157, 4.156, 8.068], [3.352, 5.208, 12.059], [9.321, 5.944, 11.627], [1.16, 8.126, 9.189], [2.949, 3.767, 12.789], [5.326, 6.929, 8.312], [5.747, 4.28, 6.529], [6.865, 8.801, 18.787], [3.699, 2.698, 7.528], [0.156, 8.631, 10.361], [4.4, 2.142, 11.362], [3.79, 0.089, 5.695], [3.458, 2.224, 12.717], [8.681, 3.822, 6.363], [6.807, 9.943, 8.681], [9.779, 9.936, 9.89], [3.304, 9.391, 12.813], [4.597, 8.189, 6.142], [6.177, 4.528, 8.08], [0.676, 4.201, 8.707], [3.605, 1.639, 10.037], [8.748, 3.639, 7.982], [8.982, 10.395, 5.475], [10.317, 5.662, 12.853], [6.738, 5.93, 10.23], [1.889, 9.407, 7.043], [8.011, 6.479, 7.966], [9.706, 2.192, 9.895], [7.647, 0.808, 9.074], [2.173, 4.094, 9.363], [4.516, 2.015, 8.746], [4.236, 1.748, 14.004], [9.978, 0.842, 7.691], [9.97, 1.032, 6.075], [5.452, 10.163, 7.791], [8.366, 7.775, 5.652], [2.262, 2.563, 9.932], [2.732, 6.909, 7.348], [1.132, 9.245, 11.539], [0.962, 0.732, 5.467], [2.188, 1.193, 12.391], [3.147, 0.089, 10.274], [2.469, 10.188, 11.727], [9.45, 2.54, 5.716], [2.49, 1.681, 7.205], [5.904, 7.694, 12.075], [7.912, 9.303, 5.993], [6.671, 9.107, 11.731], [6.633, 9.164, 10.074], [9.066, 6.73, 6.706], [6.319, 6.173, 11.758], [4.341, 6.862, 7.003], [4.889, 5.607, 6.098], [3.319, 9.03, 16.986], [9.337, 5.275, 6.025], [9.721, 3.727, 9.28], [5.884, 10.343, 12.38], [0.046, 7.358, 7.037], [2.703, 5.092, 10.524], [9.331, 4.733, 10.489], [7.828, 9.237, 7.626], [9.509, 9.303, 21.766], [2.778, 6.422, 12.864], [3.079, 0.047, 17.557], [0.122, 0.553, 21.487], [6.84, 7.552, 22.857], [5.689, 2.303, 23.296], [4.25, 2.301, 21.777], [2.881, 9.294, 23.239], [9.259, 9.308, 19.696], [0.437, 5.803, 23.302], [8.555, 7.135, 14.879], [5.69, 5.806, 23.296], [6.894, 1.056, 18.33], [9.396, 2.41, 19.696], [6.841, 4.053, 22.862], [2.88, 5.798, 23.25], [0.575, 0.31, 18.565], [0.122, 4.051, 21.49], [9.506, 2.303, 21.769], [0.776, 6.708, 17.369], [2.844, 0.551, 21.292], [5.369, 4.051, 21.481], [2.88, 2.293, 23.255], [10.058, 5.014, 16.844], [9.508, 5.803, 21.765], [5.244, 0.61, 16.306], [0.437, 2.3, 23.306], [9.608, 2.397, 17.266], [3.166, 9.063, 15.36], [2.277, 7.992, 17.622], [6.8, 6.381, 18.593], [5.383, 2.158, 17.537], [9.74, 5.625, 14.845], [4.161, 9.268, 19.71], [8.603, 9.222, 14.35], [5.371, 7.549, 21.471], [4.252, 5.799, 21.776], [2.847, 7.539, 21.291], [8.128, 2.307, 23.234], [8.468, 7.469, 19.128], [0.084, 9.147, 14.358], [4.256, 5.809, 19.603], [1.589, 7.548, 22.876], [1.587, 4.048, 22.882], [8.097, 4.053, 21.278], [9.463, 5.624, 19.543], [6.636, 9.847, 17.09], [8.097, 0.557, 21.277], [6.838, 0.554, 22.86], [1.556, 5.19, 18.501], [2.336, 0.796, 19.242], [8.128, 9.304, 23.227], [3.167, 4.129, 19.099], [1.6, 2.712, 18.93], [9.079, 0.603, 18.785], [2.844, 4.041, 21.298], [0.438, 9.301, 23.304], [4.254, 9.299, 21.768], [6.642, 3.028, 16.265], [1.589, 0.549, 22.878], [1.049, 6.544, 15.37], [0.125, 7.554, 21.482], [10.346, 3.863, 18.578], [5.689, 9.303, 23.29], [8.129, 5.807, 23.229], [4.101, 2.224, 19.476], [8.099, 7.551, 21.275], [4.83, 8.414, 17.238], [9.002, 3.729, 14.653], [5.367, 0.553, 21.475], [8.356, 2.214, 15.746], [5.15, 7.662, 19.148], [9.646, 7.701, 17.575], [2.364, 3.749, 15.566], [6.297, 5.925, 15.989], [6.654, 9.195, 15.143], [4.033, 3.739, 17.322], [7.818, 5.871, 12.354], [10.232, 2.419, 12.774], [8.482, 0.857, 14.256], [8.574, -0.074, 16.786], [4.828, 10.172, 14.296], [6.924, 4.088, 19.261], [1.854, 8.024, 13.917], [0.848, 0.527, 15.928], [6.959, 2.037, 12.194]]}, "run_times": ["melt and quench of 2 cells with the learned potential PET-MAD, 64 runs (158 atoms): 1,978 to 5,809 s each on 4 vCPUs (AMD EPYC, Intel Xeon).", "r²SCAN relaxation, 126 runs (158 atoms): 113 to 1,008 s each on 16 vCPUs (AMD EPYC, Intel Xeon).", "HSE06 single point, 3 runs (158 atoms): 393 to 486 s each on 16 vCPUs (AMD EPYC)."]}